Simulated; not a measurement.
{"formula": "MoPd4Pt4", "space_group": "I4/mmm", "property": "relaxed structure and formation energy", "method": {"name": "r²SCAN", "program": "our DFT code", "known_error": "On alloys and other crystals with few anions or none in our tests, it missed measured formation enthalpies by 0.05 eV per atom and volumes by 1.5% on average. Its competing phases and elements may have used any of our builds. Put on one zero, their energies agreed within 0.13 meV per atom in nine of ten, but about one magnetic run in fifty ended in another state."}, "notes": ["A learned potential took the relaxation's first steps, and DFT finished it. No distortion of lower symmetry was looked for, except any that an order of spins or orbitals brings, so the crystal may be unstable against one.", "The values with spin–orbit coupling rest on a further run, with no atom moved. All the others leave it out.", "The hull is built from a list of measured and predicted phases of these elements, in the same method. Most of those were relaxed by a learned potential and then loosely by DFT, which in a few left the potential's cell as it was.", "In our tests the cohesive energies of 22 transition metals missed by 0.4 eV per atom on average, and a compound carries its elements' errors in proportion.", "The states at the Fermi level are averaged over about 0.1 eV.", "The formation energy is relative to bcc Mo, fcc Pd (ferromagnetic in r²SCAN, unlike the real metal; the moments lower that metal by about 10 meV per Pd atom) and fcc Pt.", "Our list of phases has no other structure of this formula, so none was compared."], "values": {"formation_energy_eV_per_atom": -0.165, "energy_above_hull_meV_per_atom": 0, "cohesive_energy_eV_per_atom": 5.14, "band_gap_eV": 0.0, "states_at_fermi_level_per_eV_per_atom": 1.05, "unenhanced_sommerfeld_coefficient_mJ_per_K2_per_mol_of_atoms": 2.48, "density_g_per_cm3": 15.93, "volume_Å3_per_atom": 15.08, "magnetic_order": "none", "formation_energy_with_spin_orbit_eV_per_atom": -0.161, "band_gap_with_spin_orbit_eV": 0.0, "states_at_fermi_level_with_spin_orbit_per_eV_per_atom": 1.0, "dimensions_of_bonding": 3, "is_polar": false, "nearest_neighbours_Å": {"Pt–Pt": 2.7, "Mo–Pd": 2.74, "Mo–Pt": 2.74}, "neighbours": {"Mo": "8 Pt at 2.74 Å and 4 Pd at 2.74 Å [cuboctahedron]", "Pd": "1 Mo at 2.74 Å, 6 Pt (4 at 2.76 and 2 at 2.81 Å) and 5 Pd (4 at 2.81 and 1 at 2.84 Å) [cuboctahedron]", "Pt": "4 Pt (2 at 2.70 and 2 at 2.85 Å), 2 Mo at 2.74 Å and 6 Pd (4 at 2.76 and 2 at 2.81 Å) [cuboctahedron]"}, "shortest_distances_of_other_pairs_Å": {"Mo–Mo": 3.93}, "lowest_mixture_of_other_formulas": [{"formula": "MoPd3Pt3", "space_group": "P6_3/m", "share_of_atoms": 0.732, "formation_energy_eV_per_atom": -0.201, "structure_is_from": "OQMD"}, {"formula": "Pd5Pt3", "space_group": "R-3m", "share_of_atoms": 0.209, "formation_energy_eV_per_atom": -0.035, "structure_is_from": "Alexandria"}, {"formula": "MoPt8", "space_group": "I4/mmm", "share_of_atoms": 0.059, "formation_energy_eV_per_atom": -0.194, "structure_is_from": "Alexandria"}], "energy_above_that_mixture_meV_per_atom": 0}, "structure": {"cell": {"a": 8.314, "c": 3.926}, "sites": [["Mo", "2a", 0, 0, 0], ["Pd", "8i", 0.3294, 0, 0], ["Pt", "8h", 0.3379, 0.3379, 0]], "relaxed_in": "r²SCAN", "before_relaxation": {"source": "a calculated one from the Alexandria database", "space_group": "I4/mmm", "cell": {"a": 8.392, "c": 3.953}, "sites": [["Mo", "2a", 0, 0, 0], ["Pd", "8i", 0.3293, 0, 0], ["Pt", "8h", 0.338, 0.338, 0]]}}, "repeats": [{"of": "relaxation and ground state", "report": ["VASP relaxed MoPd₄Pt₄ again in r²SCAN, from our DFT code's structure but with its own starting spins, with VASP's own PAW files and energies of the elements. Our DFT code's values are in brackets.", "It has space group I4/mmm, with a = 8.316 Å (8.314 Å), c = 3.926 Å (3.926 Å).", "Formation energy: −0.169 eV per atom (−0.165).", "Volume: 15.08 Å³ per atom (15.08).", "Gap: 0.00 eV (0.00)."], "run_times": {"this_calculation": ["The learned potential PET-OMat, finite-difference Hessian to precondition DFT's relaxation, 2 runs (9 atoms): 9 s each on 4 vCPUs (Intel Xeon)."]}}], "notes_on_the_results": {"notes": ["The relaxed crystal is itself among the listed phases, one from Alexandria.", "No lower state came from starting with parallel or opposed spins."]}, "run_times": {"relaxation_and_ground_state": ["The learned potential PET-MAD, first guess at the structure, which DFT may not use (9 atoms): 10 s on 4 vCPUs (Intel Xeon).", "Our DFT code, r²SCAN single point, 12 runs (9 atoms): from 10 s (320 k-points, light settings) to 40 s (320 k-points, spin-polarised, light settings) on 4 vCPUs (Intel Xeon), summing to 3.9 min.", "Our DFT code, r²SCAN single point, 6 runs (spin-polarised, light settings): from 8 s (18 atoms, 160 k-points) to 30 s (18 atoms, 180 k-points) on 16 vCPUs, summing to 90 s.", "Our DFT code, r²SCAN relaxation (9 atoms, 320 k-points, 5 steps): 26 s on 4 vCPUs (Intel Xeon).", "Our DFT code, r²SCAN single point with band energies (9 atoms, 320 k-points, bands at 159 k-points): 11 s on 16 vCPUs (Intel Xeon).", "Our DFT code, r²SCAN single point with density of states (9 atoms, 192 k-points, 1,536-point k-mesh for the density of states): 28 s on 4 vCPUs (Intel Xeon).", "Our DFT code, r²SCAN+SOC single point with density of states (9 atoms, 192 k-points, 1,536-point k-mesh for the density of states): 21 s on 16 vCPUs (AMD EPYC).", "Together these used 52 vCPU-minutes."]}}